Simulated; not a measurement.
{"material": "amorphous Ta₅₇Hf₃₆Si₇ oxide", "nominal_atomic_percent": {"Hf": 10.96, "O": 69.56, "Si": 2.13, "Ta": 17.35}, "how_its_cells_were_made": "The learned potential PET-MAD-S 1.6 cooled 6 melts of about 101 atoms (starting temperature 4400 to 4500 K) at 97 to 99 K/ps, with its pressure corrected to DFT's, to 45% of their starting temperature, and then to 300 K in a few ps. VASP, in r²SCAN+rVV10 without spin, then relaxed each glass's atoms and volume at 0 K. Springs kept the hot anions from pairing. So fast a quench leaves more disorder than a real glass has, and the composition may really crystallise or unmix.", "cell": "Number 2 of 6. One cell's values scatter about the glass's.", "atoms_in_the_cell": {"Hf": 11, "O": 71, "Si": 2, "Ta": 18}, "structure": {"method": "A learned potential's quench, last relaxed in r²SCAN+rVV10 by our DFT code.", "cubic_cell_side_angstrom": 11.148, "positions_angstrom": {"Hf": [[1.1, 6.53, 10.47], [10.84, 9.49, 1.21], [10.34, 2.06, 2.48], [6.78, 6.99, 8.41], [4.07, 6.26, 9.87], [8.23, 9.92, 9.32], [0.43, 5.84, 5.21], [6.58, 10.07, 6.2], [7.56, 3.89, 1.84], [3.6, 7.86, 6.55], [4.69, 1.83, 6.15]], "O": [[6.23, 0.48, 1.11], [1.95, 7.42, 5.17], [4.25, 6.22, 5.77], [2.06, 8.9, 7.45], [7.74, 4.57, 3.86], [11.02, 10.29, 5.78], [1.26, 8.05, 0.9], [10.59, 2.88, 9.01], [3.72, 3.58, 1.36], [10.85, 3.99, 4.93], [9.68, 4.03, 2.1], [0.4, 5.43, 0.84], [3.72, 1.81, 8.05], [10.04, 0.05, 2.1], [2.84, 1.85, 5.33], [10.8, 7.75, 5.98], [3.54, 10.45, 9.37], [5.85, 5.6, 1.72], [5.28, 9.37, 3.12], [8.84, 10.12, 0.15], [1.82, 2.34, 9.78], [8.19, 5.76, 1.0], [3.85, 1.05, 2.48], [5.4, 0.23, 7.26], [6.37, 3.4, 0.16], [7.04, 8.95, 7.79], [10.66, 6.36, 3.5], [8.71, 6.68, 7.87], [9.89, 7.74, 1.09], [6.51, 2.62, 5.63], [6.11, 2.76, 2.63], [2.27, 5.45, 9.13], [2.79, 8.0, 10.17], [8.9, 3.86, 6.82], [8.35, 0.04, 6.71], [7.59, 8.03, 10.18], [4.44, 1.57, 10.67], [6.22, 2.23, 8.68], [4.41, 4.25, 9.42], [8.33, 4.26, 9.57], [8.43, 2.0, 1.37], [10.57, 5.93, 9.46], [1.48, 3.39, 7.25], [5.23, 0.31, 4.76], [6.14, 5.98, 10.17], [8.98, 2.04, 4.06], [7.28, 8.75, 4.83], [3.09, 9.77, 1.93], [3.08, 5.98, 0.5], [11.03, 1.89, 0.5], [0.71, 10.52, 10.78], [10.89, 1.64, 6.37], [7.27, 8.13, 2.12], [9.64, 0.45, 9.13], [4.84, 9.1, 5.92], [0.78, 1.91, 3.62], [2.5, 10.09, 4.63], [7.68, 10.51, 3.07], [0.26, 9.12, 3.16], [0.42, 8.14, 9.33], [4.08, 3.81, 6.62], [11.0, 5.6, 7.13], [0.87, 0.01, 8.35], [6.49, 5.1, 7.85], [5.01, 7.82, 0.4], [2.1, 4.62, 5.07], [4.7, 7.33, 8.25], [9.73, 9.27, 7.98], [4.32, 4.46, 3.91], [3.42, 6.99, 2.7], [6.57, 10.88, 9.68]], "Si": [[3.72, 4.78, 5.38], [6.87, 9.13, 3.34]], "Ta": [[9.78, 4.41, 8.4], [3.16, 8.11, 1.18], [8.03, 0.17, 1.42], [1.06, 2.66, 5.35], [2.76, 3.41, 8.53], [8.14, 3.3, 5.12], [4.1, 5.22, 2.19], [6.41, 3.91, 9.37], [6.84, 7.13, 0.58], [3.97, 10.68, 3.57], [4.97, 2.07, 1.31], [10.08, 5.95, 1.8], [0.2, 1.31, 9.98], [4.98, 0.6, 9.16], [1.83, 9.68, 9.15], [10.41, 7.42, 7.85], [0.9, 9.04, 4.85], [10.16, 0.1, 7.16]]}}, "density": {"method": "The volume that VASP's r²SCAN+rVV10 gave after the learned potential's quench.", "known_error": "It was 4% from the measured density (root mean square) in 45 oxide glasses and dense films.", "g_per_cm3": 7.69}, "thermal_conductivity": {"method": "Calculated by the harmonic theory of Allen and Feldman, in r²SCAN+rVV10 without spin, by our plane-wave PAW DFT code. That relaxed the cell's atoms again at its volume, to 0.003 eV/Å, and found its force constants by perturbation theory, at 500 eV and Γ. They were interpolated to 4×4×4 wavevectors, with the long-ranged forces of the Born charges. A mode's diffusivity sums its couplings to the others by the heat flux, and we gave that sum's delta function a Gaussian's standard deviation of 1.1 meV, which is four spacings of the lower half of the modes. The modes have Bose–Einstein statistics, and the structure is frozen at every temperature. Anharmonicity, the long free paths of sound waves, any electrons' heat and a film's interfaces are left out.", "known_error": "It usually reads low, and it failed its check on films. For about 55 bulk oxide glasses at room temperature, it gave a median 0.8 of the measured value, and 0.65 to 1.1 for eight in ten. About a quarter of those were measured as diffusivities, which we multiplied by our own heat capacities. For 19 oxide and nitride films the median was 0.8 too, but that range was 0.5 to 1.6, and it predicted the changes between one laboratory's films no better than assuming none. In–Zn and In–Ga–Zn oxides read 0.45 to 0.75, and no oxide of Hf or Zr could be checked. Other temperatures are nearly unchecked, and the cold values can be much lower still, as Si₃N₄'s was at 100 K.", "at_300_k_w_per_m_k": 0.685, "along_x_y_and_z_at_300_k_w_per_m_k": [0.709, 0.716, 0.63], "by_temperature_w_per_m_k": {"100 K": 0.348, "150 K": 0.471, "200 K": 0.563, "250 K": 0.633, "300 K": 0.685, "400 K": 0.754, "500 K": 0.795, "600 K": 0.821}}, "dielectric_response": {"method": "Perturbation theory in r²SCAN+rVV10 by our DFT code, on a shifted 2×2×2 mesh, with the ions' part from the harmonic modes at Γ. One soft mode can dominate that part in a cell.", "known_error": "These weren't themselves checked against measurements. In 356 oxide cells both constants were a median 2% above those of a method in VASP, whose static constant erred by about 25% against measured oxides. That one was 1.6 to 1.8 times too high for five of nine films with much La or Zr, and only 0.4 to 0.6 of the four highest measured constants, those of Nb₂O₅, SrTa₂O₆, LaLuO₃ and a bismuth borate.", "electronic_dielectric_constant": 4.13, "static_dielectric_constant": 17.2, "mean_born_charges_e": {"Hf": 5.19, "O": -2.44, "Si": 3.89, "Ta": 6.03}}, "run_times": ["r²SCAN+rVV10 relaxation, perturbation theory with a field and Allen–Feldman sums in our DFT code (102 atoms): 654 s on 16 vCPUs (AMD EPYC)."]}